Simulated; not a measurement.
{"formula": "RbHgFe2Cl8", "space_group": "C2/m", "property": "relaxed structure and formation energy", "method": {"name": "r²SCAN+U+rVV10 (U = 2.5 eV on Fe)", "program": "dft", "known_error": "On oxides and halides with a U in our tests, it missed measured formation enthalpies by 0.03 eV per atom and volumes by 2% on average. Its competing phases and elements may have used any of our builds. Put on one zero, their energies agreed within 0.13 meV per atom in nine of ten, but about one magnetic run in fifty ended in another state."}, "notes": ["DFT took every step of the relaxation. No distortion of lower symmetry was looked for, except any that an order of spins or orbitals brings, so the crystal may be unstable against one.", "The values with spin–orbit coupling rest on a further run, with no atom moved and the spins started along c. All the others leave it out.", "The hull is built from a list of measured and predicted phases of these elements, in the same method. Most of those were relaxed by a learned potential and then loosely by DFT, which in a few left the potential's cell as it was.", "The energies of the metals with a U, and of O₂, F₂ and Cl₂, each have a shift that is fitted to measured formation enthalpies.", "A label such as Cl1 counts that element's sites, in the structure's order.", "The formation energy is relative to bcc Rb, solid Hg, Fe's fitted energy and Cl₂'s fitted energy.", "Our list of phases has no other structure of this formula, so none was compared.", "In our tests on five chlorides and bromides, the gap in r²SCAN with a U was up to 1.5 eV too narrow.", "r²SCAN+U+rVV10 can choose the wrong magnetic order, or give one to a crystal that really has none."], "caution": "Some of these results are doubtful; see the notes after them.", "values": {"formation_energy_eV_per_atom": -1.135, "energy_above_hull_meV_per_atom": 114, "band_gap_eV": 0.33, "gap_is_direct": false, "least_direct_gap_eV": 0.86, "density_g_per_cm3": 3.38, "volume_Å3_per_atom": 27.89, "magnetic_order": "ferromagnetic", "kind_of_order_is_decided_in_this_method": false, "net_moment_μB_per_formula_unit": 9.0, "formation_energy_with_spin_orbit_eV_per_atom": -1.128, "band_gap_with_spin_orbit_eV": 0.33, "dimensions_of_bonding": 3, "is_polar": false, "nearest_neighbours_Å": {"Fe–Cl": 2.19, "Hg–Cl": 2.91, "Rb–Cl": 3.2}, "neighbours": {"Rb": "10 Cl (2 at 3.20, 4 at 3.38 and 4 at 3.89 Å)", "Hg": "6 Cl (4 at 2.91 and 2 at 3.05 Å)", "Fe": "4 Cl (1 at 2.19, 1 at 2.21 and 2 at 2.22 Å) [FeCl₄ tetrahedron, angles 105 to 112°]", "Cl1": "1 Fe at 2.19 Å and 1 Rb at 3.20 Å", "Cl2": "1 Fe at 2.21 Å, 1 Hg at 3.05 Å (Fe–Cl–Hg 111°) and 2 Rb at 3.89 Å", "Cl3": "1 Fe at 2.22 Å, 1 Hg at 2.91 Å (Fe–Cl–Hg 116°) and 1 Rb at 3.38 Å"}, "lowest_mixture_of_other_formulas": [{"formula": "Rb3Fe2Cl9", "space_group": "P-3m1", "share_of_atoms": 0.311, "formation_energy_eV_per_atom": -1.632, "structure_is_from": "our own calculations"}, {"formula": "RbHg5Cl11", "space_group": "C2/m", "share_of_atoms": 0.283, "formation_energy_eV_per_atom": -0.964, "structure_is_from": "the Materials Project"}, {"formula": "FeCl2", "space_group": "C2/m", "share_of_atoms": 0.25, "formation_energy_eV_per_atom": -1.217, "structure_is_from": "the Materials Project"}, {"formula": "FeCl3", "space_group": "R-3", "share_of_atoms": 0.156, "formation_energy_eV_per_atom": -1.054, "structure_is_from": "the Materials Project"}], "energy_above_that_mixture_meV_per_atom": 114}, "structure": {"cell": {"a": 12.677, "b": 6.967, "c": 8.008, "beta": 108.81}, "sites": [["Rb", "2a", 0, 0, 0], ["Hg", "2d", 0, 0.5, 0.5], ["Fe", "4i", 0.2128, 0, 0.6881], ["Cl", "4i", 0.1623, 0, 0.3994], ["Cl", "4i", 0.3964, 0, 0.7953], ["Cl", "8j", 0.1388, 0.2532, 0.7766]], "relaxed_in": "r²SCAN+U+rVV10 (U = 2.5 eV on Fe)", "before_relaxation": {"source": "a calculated one from the Alexandria database", "space_group": "C2/m", "cell": {"a": 12.916, "b": 7.539, "c": 8.114, "beta": 104.02}, "sites": [["Rb", "2a", 0, 0, 0], ["Hg", "2d", 0, 0.5, 0.5], ["Fe", "4i", 0.1996, 0, 0.6555], ["Cl", "4i", 0.1568, 0, 0.3774], ["Cl", "4i", 0.3781, 0, 0.7375], ["Cl", "8j", 0.1315, 0.2389, 0.751]]}}, "notes_on_the_results": {"notes": ["The crystal's relaxation moved far from the starting structure.", "Through its 6 Cl, Hg shares corners with 6 Fe. Through its 4 Cl, Fe shares corners with 3 Hg. That count leaves out Rb.", "The magnetic order is undecided, since the lowest states are too close to rank with confidence.", "The gap depends on the order: in r²SCAN+U+rVV10 and on the same k-points, another state, with opposed spins and no net moment, has a gap that is 0.18 eV wider.", "Occupations of the d shells' natural orbitals, out of 1 for each spin, with U = 2.5 eV on Fe: Fe, majority 1.00 × 3, 0.99 × 2 and minority 0.26, 0.25, 0.23, 0.15, 0.13.", "The electrons with a U may settle in several states, and this is the lowest that a search found in this cell.", "The band gap runs from the top of the valence bands at a point near k = (0.08, 0.58, −0.44) in the minority spin to the bottom of the conduction bands at Γ in the other. The least direct gap within one spin lies at a point near k = (1.04, 0.39, −0.45). Here k is in the reciprocal axes of the conventional cell."]}, "run_times": {"relaxation_and_ground_state": ["The learned potential PET-OMat, first guess at the structure, which DFT may not use (12 atoms): 8 s on 4 vCPUs (Intel Xeon).", "r²SCAN+U+rVV10 single point, 12 runs (12 atoms): from 17 s (18 k-points, spin-polarised, light settings) to 31 s (30 k-points, spin-polarised) on 4 vCPUs (Intel Xeon), summing to 5.0 min.", "r²SCAN+U+rVV10 single point, 37 runs (spin-polarised): from 8 s (12 atoms, 72 k-points, light settings) to 64 s (24 atoms, 50 k-points, light settings) on 16 vCPUs (Intel Xeon), summing to 13 min.", "r²SCAN+U+rVV10 search for the lowest filling of the orbitals, 4 runs (12 atoms, spin-polarised, light settings): from 32 s (12 k-points) to 1.8 min (9 k-points) on 4 vCPUs (Intel Xeon), summing to 3.8 min.", "r²SCAN+U+rVV10 relaxation, 10 runs (spin-polarised): from 19 s (12 atoms, 30 k-points, 2 steps) to 96 s (24 atoms, 144 k-points, 2 steps) on 16 vCPUs (Intel Xeon), summing to 7.1 min.", "r²SCAN+U+rVV10 single point, 2 runs (spin-polarised, light settings): 47 s (24 atoms, 36 k-points) and 78 s (12 atoms, 72 k-points) on 16 vCPUs (Intel Xeon).", "r²SCAN+U+rVV10 single point with band energies, 3 runs (12 atoms, spin-polarised): from 12 s (144 k-points, bands at 21 k-points) to 44 s (144 k-points, bands at 116 k-points) on 16 vCPUs (Intel Xeon), summing to 72 s.", "r²SCAN+U+rVV10+SOC single point with band energies (12 atoms, 36 k-points, bands at 16 k-points): 26 s on 16 vCPUs (Intel Xeon).", "Together these used 6.9 vCPU-hours."]}}